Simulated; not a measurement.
{"formula": "CaYP7O20", "space_group": "C2/c", "property": "band gap under pressure", "method": {"name": "r²SCAN, from cells of slightly less and more volume with the shape and atoms relaxed, at 0 K", "program": "dft", "known_error": "In our tests of r²SCAN on nine mostly stiff crystals without moments, the gap's dE/d ln V was on average 1.0 eV from the measured one and its dE/dP 7 meV per GPa, though a soft crystal's error per GPa can be many times that."}, "notes": ["The remaining notes are on the crystal's structure and ground state.", "The gap in r²SCAN is typically 20 to 30% too narrow, by our tests."], "caution": "Some of these results are doubtful; see the notes after them.", "values": {"gap_slope_with_pressure_meV_per_GPa": 59.2, "gap_slope_with_log_volume_eV": -2.54, "least_direct_gap_slope_with_log_volume_eV": null, "hydrostatic_bulk_modulus_GPa": 42.9}, "structure": {"cell": {"a": 24.846, "b": 6.9, "c": 10.728, "beta": 107.54}, "sites": [["Ca", "4a", 0, 0, 0], ["Y", "4c", 0.25, 0.25, 0], ["P", "4e", 0, 0.6428, 0.25], ["P", "8f", 0.0874, 0.3683, 0.2424], ["P", "8f", 0.1401, 0.121, 0.4617], ["P", "8f", 0.1784, 0.4273, 0.6702], ["O", "8f", 0.0112, 0.2581, 0.6392], ["O", "8f", 0.0521, 0.4922, 0.3123], ["O", "8f", 0.0558, 0.217, 0.156], ["O", "8f", 0.0818, 0.0658, 0.4504], ["O", "8f", 0.1155, 0.4795, 0.6721], ["O", "8f", 0.139, 0.296, 0.3589], ["O", "8f", 0.1691, 0.2242, 0.5994], ["O", "8f", 0.1817, 0.024, 0.9449], ["O", "8f", 0.1957, 0.426, 0.0887], ["O", "8f", 0.2148, 0.3954, 0.8062]], "relaxed_in": "r²SCAN", "starting_structure": "a calculated one from the Materials Project"}, "ground_state": {"method": "r²SCAN", "program": "dft", "energy_above_hull_meV_per_atom": 3, "band_gap_eV": 6.24, "magnetic_order": "none"}, "notes_on_the_results": {"notes": ["With 2% less and more volume (steps of 0.02 in ln V), and the shape and atoms relaxed, the pressure changes by +0.82 and −0.89 GPa, which is a bulk modulus of 42.9 GPa. Each 1% of volume changes a by 0.31%, b by 0.26% and c by 0.40%, and the angles too.", "The r²SCAN gap changes by +46 meV when squeezed and by −55 meV when stretched, so dE/d ln V is −2.54 eV and dE/dP is 59.2 meV per GPa.", "The least direct gap changes by +46 meV when squeezed and by −57 meV when stretched. Those make no single slope. The squeezed side alone gives a dE/d ln V of −2.28 eV and the stretched side −2.84, and neither counts as a result."]}, "run_times": {"this_property": ["r²SCAN relaxation in a fixed cell, 7 runs (58 atoms, 48 k-points): from 45 s (5 steps) to 2.7 min (8 steps) on 16 vCPUs, summing to 9.2 min.", "r²SCAN single point with band energies, 3 runs (58 atoms, 15 k-points): from 14 s (bands at 26 k-points) to 17 s (bands at 27 k-points) on 16 vCPUs (AMD EPYC), summing to 47 s.", "Together these used 2.7 vCPU-hours."]}}